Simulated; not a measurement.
{"material": "amorphous ZrO₂", "defect": "Bi in place of Zr", "method": "These results are calculated by density functional theory, in the hybrid HSE06 unless a key names another functional. The film is modelled by 6 periodic cells, with no surface, which were chosen from 12 for a low energy and a wide gap. First the learned potential PET-MAD-S 1.6 quenched them from the melt at about 70 K/ps, with springs to keep hot anions from pairing. r²SCAN then aged each by keeping whichever of over 100 local disturbances lowered it, and r²SCAN+rVV10 relaxed it to zero stress. Plain r²SCAN then relaxed its atoms once more. Each site is a random Zr atom of a cell. The film only relaxes about the defect, and isn't melted or annealed with it, so an impurity that was there during growth may be bonded otherwise. Our plane-wave PAW DFT code relaxed each charge at fixed volume and spin, first in r²SCAN (500 eV) from distorted starts and from the neighbouring charges' structures, and then in HSE06 (450 eV) from the best of those, at Γ. Spin–orbit coupling and zero-point motion are left out. Charged cells have Kumagai and Oba's correction, and vertical levels that of Gake et al., both in our own code, with the film's dielectric constants from perturbation theory in r²SCAN, at Γ in one to three of its cells.", "known_error": "In our tests, mostly on vacancies, H and main-group guests in oxides and nitrides, a site's thermodynamic level in HSE06 moved by 0.05 eV in VASP at the same structures (root mean square), by 0.2 in a cell four times as large, and by 0.2 with 60% more starts, which moved a mean of six sites by 0.1. Most hardly moved, and a few by 1 eV or more. Those starts moved HSE06's vertical levels by 0.4 eV, and formation energies in both HSE06 and r²SCAN by 0.2, apart from two sites in Si₃N₄. Where we compared them, HSE06's gaps of such cells lay from about 1.5 eV under measured ones (SiO₂ and AlN) to about 1 over (Nb₂O₅), so whether a level near an edge is in a real film's gap isn't settled.", "check_against_measurements": "In HSE06, eleven vertical levels in amorphous oxides were 0.9 eV from measured absorption, photoemission and detrapping energies (root mean square), which misses our bar of 0.6, though an absorption also has the attraction that these leave out. The error in a change was 1.2 eV, against 2.1 for predicting none. HSE06's thermodynamic levels in two silicate glasses failed against redox potentials in melts: under 80% of pairs were in order, and changes were worse than predicting none. A melt compensates each charge and these cells don't, and the errors follow the defect's charge, by about 1 eV for each unit.", "definitions": "A level is the Fermi level at which two relaxed charges are equal in energy, whatever barrier lies between them. A vertical level keeps the atoms of its first charge, and has no attraction between electron and hole. Each method's edges are its own highest filled and lowest empty levels of the same cell with nothing added. They can be tail states, and they and the film's own traps can lie on the miscoordinated atoms that a fast quench leaves. U is the level at which a charge gains an electron less that at which it loses one. It is given only at sites where every carrier is on or beside the defect, and the spin on the Bi changes in both steps with no bond between anions made or broken, so its mean needn't be the difference of the mean levels. A carrier counts as spread if under about half of it lies in a sphere of 15 atoms' volume. So small a cell can't hold a shallow, hydrogen-like state. A state with no unpaired electron is spin-restricted. Each method has its own state of each charge, which is the lowest that it found, except that one with a spread carrier has to be 0.7 eV lower to count, and one with a carrier trapped elsewhere 0.5 eV. Charges that weren't tried can be lower, as the film itself can trap further carriers. A bond is any contact within 0.45 Å of the covalent radii's sum that no third atom bridges at over 80°. Formation energies have the Fermi level at the method's own valence edge, and exchange atoms with rhombohedral Bi and ω-Zr. They leave out what the glass itself gained, where undoing the defect shows a gain. If the Bi held all the change, its formal valence would be the charge plus 4. An atom's spin or share is that in its Voronoi cell.", "charges_tried": ["+1", "0", "−1", "−2"], "site": "2 of 6", "place_angstrom": [6.38, 8.25, 8.31], "bonds_of_the_Zr_that_was_there_in_r2scan": "O at 1.98, O at 2.03, O at 2.07, O at 2.16, O at 2.28, O at 2.30, O at 2.38 Å", "the_host_cells_atoms_by_number_of_bonds_in_r2scan": {"O": {"2": 3, "3": 43, "4": 26}, "Zr": {"5": 1, "6": 15, "7": 16, "8": 4}}, "structure_before_relaxing_made_from_the_r2scan_host": {"lattice_angstrom": [[10.861, 0.151, -0.11], [0.15, 10.76, 0.045], [-0.113, 0.045, 11.464]], "positions_angstrom": {"O1": [0.73, 4.31, 7.29], "O2": [6.19, 6.11, 2.67], "O3": [8.78, 1.59, 7.95], "O4": [4.35, 8.71, 2.46], "O5": [4.2, 3.57, 3.59], "O6": [9.13, 3.8, 9.23], "O7": [7.6, 9.47, 9.8], "O8": [1.07, 7.69, 3.89], "O9": [5.86, 8.81, 6.15], "O10": [7.68, 1.45, 10.52], "O11": [7.83, 4.8, 4.19], "O12": [6.76, 4.52, 10.33], "O13": [4.13, 9.44, 11.27], "O14": [4.54, 1.29, 11.32], "O15": [1.92, 7.58, 10.97], "O16": [0.41, 2.26, 9.18], "O17": [2.06, 2.89, 0.31], "O18": [6.11, 3.83, 1.19], "O19": [1.89, 5.22, 5.14], "O20": [6.24, 3.5, 5.52], "O21": [0.19, 0.56, 0.43], "O22": [4.6, 7.07, 7.99], "O23": [7.41, 7.14, 4.8], "O24": [0.77, 10.2, 3.79], "O25": [3.66, 10.44, 4.67], "O26": [0.07, 10.2, 6.84], "O27": [3.08, 10.4, 7.68], "O28": [3.69, 4.33, 6.91], "O29": [3.76, 1.9, 5.94], "O30": [10.2, -0.07, 9.42], "O31": [2.92, 2.02, 8.66], "O32": [1.68, 2.32, 4.25], "O33": [6.6, 6.89, 9.81], "O34": [0.8, 1.76, 6.66], "O35": [5.22, 6.02, 5.3], "O36": [10.17, 5.62, 4.28], "O37": [10.24, 1.79, 2.98], "O38": [8.07, 9.63, 7.39], "O39": [2.84, 6.3, 2.16], "O40": [9.06, 10.29, 1.9], "O41": [8.75, 6.04, 10.92], "O42": [6.71, 9.46, 3.83], "O43": [2.85, 5.44, 9.22], "O44": [2.15, 10.86, 10.16], "O45": [7.63, 2.49, 3.04], "O46": [9.8, 7.99, 6.16], "O47": [0.65, 5.04, 10.47], "O48": [8.58, 4.92, 1.79], "O49": [0.96, 8.74, 9.03], "O50": [7.55, 6.92, 7.42], "O51": [1.6, 6.89, 7.17], "O52": [6.26, 4.65, 7.89], "O53": [5.37, 1.07, 2.92], "O54": [9.03, 4.99, 6.86], "O55": [10.57, 6.73, 1.85], "O56": [10.1, 6.87, 8.51], "O57": [10.09, 3.06, 0.39], "O58": [6.09, 0.96, 6.67], "O59": [9.24, 8.35, 3.64], "O60": [0.41, 4.04, 2.4], "O61": [6.71, 10.44, 1.16], "O62": [7.72, 7.58, 1.28], "O63": [10.16, 8.82, 0.2], "O64": [8.83, 10.87, 4.72], "O65": [4.8, 6.33, 11.43], "O66": [9.67, 2.81, 5.3], "O67": [4.3, 3.73, 10.22], "O68": [3.55, 7.81, 4.91], "O69": [1.77, 8.99, 1.58], "O70": [2.76, 0.76, 2.15], "O71": [5.67, 1.89, 8.96], "O72": [5.43, 10.08, 8.53], "Zr73": [6.92, 5.76, 0.53], "Zr74": [5.48, 7.71, 4.08], "Zr75": [2.1, 3.29, 6.04], "Zr76": [3.45, 6.35, 6.39], "Zr77": [9.7, 1.86, 10.3], "Zr78": [2.2, 3.52, 9.95], "Zr79": [5.98, 2.73, 10.94], "Zr80": [10.01, 8.99, 7.95], "Zr81": [4.66, 10.47, 6.44], "Zr82": [8.51, 6.56, 3.11], "Zr83": [-0.11, 6.03, 6.3], "Zr84": [7.44, 0.43, 2.96], "Zr85": [0.94, 1.93, 1.68], "Zr86": [8.24, 5.58, 8.99], "Zr87": [4.92, 5.52, 9.45], "Zr88": [8.14, 9.26, 0.3], "Zr89": [8.09, 9.03, 5.37], "Zr90": [9.41, 3.56, 3.41], "Zr91": [4.7, 10.61, 1.38], "Zr92": [7.22, 0.53, 8.55], "Zr93": [1.25, 6.65, 9.27], "Zr94": [5.25, 2.88, 7.09], "Zr95": [7.05, 5.39, 6.02], "Zr96": [2.51, 9.1, 3.61], "Zr97": [10.63, 8.91, 2.32], "Zr98": [10.33, 5.08, 0.46], "Zr99": [10.6, 0.93, 4.9], "Zr100": [3.9, 0.38, 9.58], "Zr101": [9.94, 3.18, 7.4], "Zr102": [0.9, 9.53, 11.03], "Zr103": [3.56, 7.54, 0.77], "Zr104": [1.12, 0.43, 8.23], "Zr105": [6.09, 3.96, 3.24], "Zr106": [1.28, 5.77, 3.23], "Zr107": [3.61, 1.68, 3.81], "Bi108": [6.38, 8.25, 8.31]}}, "gap_in_hse06_ev": 5.35, "gap_in_r2scan_ev": 4.2, "levels": [{"charges": "+1/0", "above_valence_edge_in_hse06_ev": 2.13, "below_conduction_edge_in_hse06_ev": 3.22, "above_valence_edge_in_r2scan_ev": 1.36}, {"charges": "0/−1", "above_valence_edge_in_hse06_ev": 1.82, "below_conduction_edge_in_hse06_ev": 3.53, "above_valence_edge_in_r2scan_ev": 1.19}, {"charges": "−1/−2", "above_valence_edge_in_hse06_ev": 4.65, "below_conduction_edge_in_hse06_ev": 0.7, "above_valence_edge_in_r2scan_ev": 3.89}, {"charges": "+1/−1", "above_valence_edge_in_hse06_ev": 1.98, "below_conduction_edge_in_hse06_ev": 3.37, "above_valence_edge_in_r2scan_ev": 1.28}], "vertical_levels": [{"from_charge": "+1", "to_charge": "0", "above_valence_edge_in_hse06_ev": 3.4, "below_conduction_edge_in_hse06_ev": 1.95}, {"from_charge": "0", "to_charge": "+1", "above_valence_edge_in_hse06_ev": 1.0, "below_conduction_edge_in_hse06_ev": 4.35}, {"from_charge": "0", "to_charge": "−1", "above_valence_edge_in_hse06_ev": 2.87, "below_conduction_edge_in_hse06_ev": 2.48}, {"from_charge": "−1", "to_charge": "0", "above_valence_edge_in_hse06_ev": 0.89, "below_conduction_edge_in_hse06_ev": 4.46}, {"from_charge": "−2", "to_charge": "−1", "above_valence_edge_in_hse06_ev": 3.35, "below_conduction_edge_in_hse06_ev": 2.0}], "u_by_charge_in_hse06_ev": {"0": -0.31, "−1": 2.83}, "states_in_hse06": [{"charge": "+1", "unpaired_electrons": 0, "lowest_of_the_charges_tried_at_fermi_levels": "below 1.98 eV", "formation_energy_in_r2scan_ev": 7.53, "correction_included_in_hse06_ev": 0.12, "bonds_of_the_added_Bi": "O at 1.99, O at 2.01, O at 2.05, O at 2.10, O at 2.12, O at 2.47 Å", "unpaired_electrons_tried_in_either_method": [0], "starts": {"HSE06": 1, "r²SCAN": 14}, "largest_force_ev_per_angstrom": 0.015, "relaxed_positions_of_atoms_that_moved_over_0.15_angstrom": {"O7": [8.05, 9.45, 9.69], "O26": [-0.06, 10.24, 6.95], "O32": [1.8, 2.5, 4.17], "O38": [8.0, 9.7, 7.29], "O72": [5.53, 10.02, 8.72], "Zr80": [9.84, 9.02, 8.16], "Bi108": [6.22, 8.21, 8.15]}}, {"charge": "0", "unpaired_electrons": 1, "carriers": "on or beside the defect", "formation_energy_in_r2scan_ev": 8.89, "bonds_of_the_added_Bi": "O at 2.06, O at 2.15, O at 2.16, O at 2.16, O at 2.29 Å", "atoms_with_most_spin": [{"atom": "Bi108", "spin": 0.22}, {"atom": "O72", "spin": 0.19, "from_the_added_atom_angstrom": 2.2, "bonds": "Zr at 2.04, Bi at 2.16, Zr at 2.23, Zr at 2.39 Å"}, {"atom": "O50", "spin": 0.15, "from_the_added_atom_angstrom": 2.1, "bonds": "Bi at 2.06, Zr at 2.15, Zr at 2.18 Å"}, {"atom": "O33", "spin": 0.13, "from_the_added_atom_angstrom": 2.1, "bonds": "Bi at 2.15, Zr at 2.21, Zr at 2.24, Zr at 2.38 Å"}], "unpaired_electrons_tried_in_either_method": [1], "starts": {"HSE06": 1, "r²SCAN": 13}, "largest_force_ev_per_angstrom": 0.008, "relaxed_positions_of_atoms_that_moved_over_0.15_angstrom": {"O7": [8.02, 9.46, 9.68], "O22": [4.43, 6.98, 8.02], "O32": [1.78, 2.45, 4.17], "O38": [8.06, 9.79, 7.25], "O72": [5.47, 10.21, 8.62], "Zr80": [9.82, 9.01, 8.13], "Bi108": [6.19, 8.21, 8.25]}}, {"charge": "−1", "unpaired_electrons": 0, "carriers": "on or beside the defect", "lowest_of_the_charges_tried_at_fermi_levels": "above 1.98 eV and below 4.65 eV", "formation_energy_in_r2scan_ev": 10.09, "correction_included_in_hse06_ev": 0.01, "bonds_of_the_added_Bi": "O at 2.10, O at 2.19, O at 2.21, O at 2.33, O at 2.45 Å", "other_minima": [{"uncorrected_energy_over_this_in_hse06_ev": 0.21, "unpaired_electrons": 0}], "unpaired_electrons_tried_in_either_method": [0, 2], "starts": {"HSE06": 2, "r²SCAN": 21}, "largest_force_ev_per_angstrom": 0.021, "relaxed_positions_of_atoms_that_moved_over_0.15_angstrom": {"O5": [4.33, 3.53, 3.51], "O7": [8.05, 9.48, 9.69], "O9": [5.76, 8.9, 6.03], "O13": [4.16, 9.27, 11.4], "O22": [4.42, 6.86, 8.01], "O31": [2.87, 2.19, 8.51], "O33": [6.59, 6.74, 9.92], "O38": [8.08, 9.8, 7.25], "O71": [5.74, 2.07, 8.91], "O72": [5.39, 10.4, 8.54], "Zr80": [9.8, 9.01, 8.15], "Zr100": [3.86, 0.7, 9.43], "Bi108": [6.15, 8.2, 8.35]}}, {"charge": "−2", "unpaired_electrons": 1, "carriers": "on or beside the defect", "lowest_of_the_charges_tried_at_fermi_levels": "above 4.65 eV", "formation_energy_in_r2scan_ev": 13.98, "correction_included_in_hse06_ev": 0.14, "bonds_of_the_added_Bi": "O at 2.14, O at 2.19, O at 2.35, O at 2.39 Å", "atoms_with_most_spin": [{"atom": "Bi108", "spin": 0.36}, {"atom": "Zr87", "spin": 0.24, "from_the_added_atom_angstrom": 3.0, "bonds": "O at 2.05, O at 2.05, O at 2.12, O at 2.12, O at 2.20, O at 2.21 Å"}], "unpaired_electrons_tried_in_either_method": [1], "starts": {"HSE06": 1, "r²SCAN": 19}, "largest_force_ev_per_angstrom": 0.012, "relaxed_positions_of_atoms_that_moved_over_0.15_angstrom": {"O1": [0.63, 4.3, 7.14], "O5": [4.36, 3.48, 3.46], "O7": [8.18, 9.76, 9.67], "O9": [5.8, 8.89, 5.99], "O10": [7.67, 1.64, 10.5], "O12": [6.64, 4.86, 10.22], "O14": [4.71, 1.33, 11.33], "O18": [6.25, 3.93, 1.13], "O22": [4.13, 6.93, 7.93], "O23": [7.4, 7.13, 4.96], "O28": [3.53, 4.3, 6.8], "O30": [10.37, 0.05, 9.47], "O32": [1.79, 2.37, 4.08], "O33": [7.06, 7.65, 10.71], "O38": [8.09, 9.9, 7.23], "O41": [8.76, 5.87, 11.09], "O42": [6.82, 9.38, 3.75], "O43": [2.65, 5.31, 9.25], "O46": [9.63, 7.97, 6.43], "O48": [8.64, 4.9, 1.97], "O50": [7.34, 6.75, 7.79], "O51": [1.45, 6.82, 7.17], "O52": [5.89, 4.63, 7.83], "O53": [5.43, 0.93, 2.89], "O56": [10.0, 6.98, 8.78], "O59": [9.37, 8.3, 3.82], "O61": [6.77, 10.3, 1.07], "O62": [8.01, 7.55, 1.55], "O67": [4.2, 3.74, 10.35], "O71": [5.7, 2.09, 8.91], "O72": [5.43, 10.34, 8.62], "Zr73": [6.95, 5.97, 0.59], "Zr76": [3.31, 6.32, 6.25], "Zr79": [6.01, 2.92, 10.87], "Zr80": [9.77, 9.14, 8.21], "Zr82": [8.51, 6.55, 3.27], "Zr86": [8.42, 5.61, 9.12], "Zr87": [4.69, 5.48, 9.37], "Zr88": [8.2, 9.11, 0.2], "Zr95": [6.92, 5.39, 6.14], "Zr100": [3.91, 0.6, 9.58], "Bi108": [6.02, 8.08, 8.83]}}]}